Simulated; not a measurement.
{"formula": "MnAl6", "space_group": "Cmcm", "property": "dilute substitutional solute", "of": {"solute": "Ru"}, "method": {"name": "r²SCAN supercell, relaxed in a fixed cell and corrected for its strain", "program": "dft", "known_error": "In pure non-magnetic metals, plain r²SCAN missed 22 measured heats of solution by 0.13 eV on average and up to 0.5, 32 changes of volume by 0.6 Å³ and up to 3.8, with transition metals' the worst, and 18 bindings with a vacancy by 0.07 eV and up to 0.2, and all three heats at saturation were 0.3 to 0.7 eV too high; no compound was checked; no magnet was checked in this functional."}, "notes": ["One atom of Ru took the place of one of Mn or Al in an antiferromagnetic supercell of 56 atoms that repeats every 9.9 Å, and the atoms were relaxed in the fixed cell. Each of four unlike sites was calculated.", "An element's sites are numbered in the order in which the structure lists them.", "The remaining notes are on the crystal's structure and ground state.", "r²SCAN can give a metal moments that are too large, or that the real one lacks, and can choose the wrong order."], "structure": {"cell": {"a": 7.502, "b": 6.427, "c": 8.816}, "sites": [["Mn", "4c", 0, 0.0382, 0.25], ["Al", "8e", 0.1748, 0, 0], ["Al", "8f", 0, 0.3582, 0.1001], ["Al", "8g", 0.1834, 0.711, 0.25]], "relaxed_in": "r²SCAN", "starting_structure": "a calculated one from the Materials Project"}, "values": {"replaces": "Mn", "heat_of_solution_from_its_element_eV": -2.57, "chemical_potential_of_the_replaced_atom_for_that_heat_from_its_element_eV": -0.93, "heat_of_solution_at_saturation_eV": -0.14, "change_of_volume_Å3_per_solute_atom": 0.0}, "ground_state": {"method": "r²SCAN", "program": "dft", "energy_above_hull_meV_per_atom": 16, "magnetic_order": "antiferromagnetic"}, "notes_on_the_results": {"notes": ["Its heat of solution on Mn is −2.57 eV, counted from hcp Ru (space group P6_3/mmc), so dissolving it gives off heat. That is for the growth of the host that favours the solute most, with a chemical potential, counted from the element at 0 K, of −0.93 eV for Mn, in equilibrium with elemental Al and solid Mn₃Al₁₀ from the Materials Project. The heat would be −1.17 eV on Al2, −1.04 eV on Al1 and −0.02 eV on Al3, in the growth that favours each. At saturation the heat on Mn is −0.14 eV, with chemical potentials, counted from the elements at 0 K, of −2.43 eV for Ru and −0.93 eV for Mn, in equilibrium with elemental Al, solid Mn₃Al₁₀ from the Materials Project and solid Ru₄Al₁₃ from the Materials Project. With little or no cost even then, it may dissolve far beyond the dilute limit, or form a compound that isn't listed.", "With the Ru on Mn, relaxing moves the nearest atoms: 10 Al by 0.04 Å outwards on average. The Ru stays on the site, and as nearest neighbours has 10 Al at 2.47 to 2.65 Å. By the cell's stress and the host's bulk modulus, each atom of Ru would hardly change the crystal's volume, by 0.0 Å³. The Ru itself has next to no moment. The cell has a net moment of 0.67 μB.", "On Al2 the Ru would change the volume by −1.0 Å³, has next to no moment, and has 10 Al at 2.44 to 2.83 Å and 1 Mn at 2.60 Å. On Al1 it would change the volume by +0.6 Å³, has next to no moment, and has 9 Al at 2.57 to 2.78 Å and 2 Mn at 2.69 Å. On Al3 it would change the volume by −0.9 Å³, has a moment of 0.44 μB, and has 10 Al at 2.65 to 3.11 Å and 2 Mn at 2.68 Å.", "No site between the atoms was calculated. Each cell was relaxed again after the Ru had been pushed 0.3 Å off its place, so that no symmetry could hold it. That gained no more than 0.02 eV. A lower form may still have been missed. Zero-point motion and the entropy of vibrations are left out."]}, "run_times": {"this_property": ["Choice of a supercell: 2 s on 16 vCPUs (Intel Xeon).", "r²SCAN single point (14 atoms, 768 k-points, spin-polarised): 29 s on 16 vCPUs (AMD EPYC).", "r²SCAN single point, 14 runs (spin-polarised): from 30 s (14 atoms, 768 k-points) to 5.4 min (56 atoms, 192 k-points) on 16 vCPUs (AMD EPYC), summing to 21 min.", "r²SCAN relaxation in a fixed cell, 12 runs (56 atoms, 3×3×3 k-mesh, spin-polarised): from 34 s (4 steps) to 2.4 min (10 steps) on 16 vCPUs (AMD EPYC), summing to 16 min.", "Together these used 9.9 vCPU-hours.", "Its runs, timed or not, include those on the perfect crystal, but not any shared ones behind its elements' energies and its competing phases."]}}